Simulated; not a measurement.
{"formula": "HfZrO4", "space_group": "P-1", "property": "a dopant's or impurity's charge states, levels and formation energy", "of": {"defect": "Ca on Hf's site"}, "series": ["Guests on Hf's site in HfZrO4 (P-1)", "Ca on Hf's site in different crystals"], "results": {"r²SCAN": {"method": {"name": "r²SCAN supercell at one k-point, searched from several starting structures in PBEsol, corrected for its size, and set against HSE06's band edges, with the energies of the states that are stable or nearly so from a larger supercell of 144 atoms", "program": "VASP 6.6.1 for the supercells and the alignment of the band edges, and our DFT code for the host's permittivities, gap in HSE06 and competing phases, with our own scripts for the search, the relaxations and the size correction", "known_error": "As it's run here, against 16 measured levels of s and p elements on a site (12 in Si or Ge), this method was 0.09 eV off on average, or 7% of the gap (34% at worst), where guessing mid-gap is 31% off. That passed our mark. It gave no value for 2 more. The tests of the method as it's run here weren't blind: the calculation, and our rules for which values count, were refined after results on those cases had been seen, though nothing was fitted to them. Localised holes have come out as much as 0.8 eV too deep, which for Zn in Ga₂O₃ was 108% of the measured depth. Formation energies were checked only for 8 interstitial 3d metals in Si, and were 0.43 eV (16%) from measured ones on average, and mostly too low.", "formation_energies": "They are VASP's, all lowered by 0.23 eV, which is our DFT code's difference from it on single points at a charge of −2, each with its own elements. That is because VASP's PAW files here are lighter. At a charge of +1 the shifted energy still lies about 0.14 eV above our DFT code's."}, "values": {"host_band_gap_in_HSE06_eV": 5.38, "stable_charges": [0, -1, -2], "further_charges_may_be_stable": true, "transition_levels": [{"charges": "0/-1", "rests_on": "the carrier's orbital in the distorted cell without it, which avoids self-interaction", "above_valence_band_eV": 1.08, "below_conduction_band_eV": 4.3}, {"charges": "-1/-2", "rests_on": "the carrier's orbital in the distorted cell without it, which avoids self-interaction", "above_valence_band_eV": 1.11, "below_conduction_band_eV": 4.27, "kind": "hole localised at the defect"}], "formation_energy_with_fermi_level_at_valence_band_top_eV": {"0": 3.44, "-1": 4.52, "-2": 5.63}, "formation_energy_with_fermi_level_in_mid_gap_eV": 0.25, "growth_for_these_energies": {"favours_the_defect": "most", "chemical_potentials_from_elements_at_0_K_eV": {"Ca": -5.74, "Hf": -9.21}, "in_equilibrium_with": ["O₂ gas at 1000 K and 1 bar", "solid CaHfO₃ from the Materials Project", "solid HfO₂ from the Materials Project"]}, "unpaired_electrons": {"0": 0, "-1": 1, "-2": 0}, "capture_of_a_carrier": {"charge_before": -1, "captures": "electron", "zero_phonon_line_eV": 4.27, "relaxation_energy_eV": 1.41, "mean_phonon_energy_meV": 62, "huang_rhys_factor": 22.9, "classical_barrier_to_nonradiative_capture_eV": 1.44, "emission_peak_if_radiative_eV": 2.86, "emission_width_at_300_K_eV": 0.76}}, "bader_charges": {"method": "Bader's partition of r²SCAN's density in our DFT code, on VASP's structures and spins, in units of e. They are usually much smaller than formal charges.", "by_the_cell's_charge": {"+1": {"guest": 1.56, "atom_that_it_replaces": 2.73, "nearest_neighbours": [{"element": "O", "count": 7, "mean_charge": -1.1, "in_the_perfect_crystal": -1.36}]}, "0": {"guest": 1.57, "atom_that_it_replaces": 2.73, "nearest_neighbours": [{"element": "O", "count": 7, "mean_charge": -1.18, "in_the_perfect_crystal": -1.36}]}, "−2": {"guest": 1.57, "atom_that_it_replaces": 2.73, "nearest_neighbours": [{"element": "O", "count": 7, "mean_charge": -1.35, "in_the_perfect_crystal": -1.36}]}}}, "second_code": {"method": "Our DFT code repeated the stable states in r²SCAN as single points on VASP's structures and spins, with its own PAW files and its own energies of the elements. It then searched each for a lower electronic state, with the spin free and the atoms held. The structures, the band edges, any change in a larger supercell and any hydrogen-like estimate are taken from the first calculation, so those aren't checked. For a localised carrier only the closed shell at its structure was repeated, since its energy is taken from that.", "levels_above_valence_band": {"(0/−1)": {"VASP_eV": 1.08, "dft_eV": 1.15, "difference_as_percent_of_the_gap": 1.3}, "(−1/−2)": {"VASP_eV": 1.11, "dft_eV": 1.1, "difference_as_percent_of_the_gap": -0.1}}, "formation_energy_from_the_elements_in_mid_gap": {"VASP_eV": 3.95, "dft_eV": 3.72, "difference_as_percent": -5.7}, "search_by_charge": {"+1": "It found no state more than 0.05 eV lower.", "0": "It found no state more than 0.05 eV lower.", "−2": "It found no state more than 0.05 eV lower."}}}, "HSE06": {"method": {"name": "HSE06 supercell at one k-point, with the atoms relaxed from where r²SCAN left them after a search in PBEsol, and also from where the other hybrid did, and corrected for its size, with r²SCAN's changes of energy in a larger supercell of 144 atoms", "program": "Our DFT code, after the semilocal runs in VASP 6.6.1, with our own scripts for the search, the relaxations and the size correction", "known_error": "As it's run here, against 18 measured levels of s and p elements on a site (13 in Si or Ge), this method was 0.08 eV off on average, or 9% of the gap (36% at worst), and mostly too high, where guessing mid-gap is 32% off. That passed our mark. The tests of the method as it's run here weren't blind: the calculation, and our rules for which values count, were refined after results on those cases had been seen, though nothing was fitted to them. It usually binds a localised hole less deeply than the study in r²SCAN does."}, "values": {"host_band_gap_eV": 5.45, "stable_charges": null, "transition_levels": [{"charges": "+1/0", "above_valence_band_eV": null, "below_conduction_band_eV": null}, {"charges": "0/-2", "above_valence_band_eV": 1.25, "below_conduction_band_eV": 4.19}]}}, "DD-RSH-CAM": {"method": {"name": "DD-RSH-CAM supercell at one k-point, with the atoms relaxed from where r²SCAN left them after a search in PBEsol, and also from where the other hybrid did, and corrected for its size, with r²SCAN's changes of energy in a larger supercell of 144 atoms", "program": "Our DFT code, after the semilocal runs in VASP 6.6.1, with our own scripts for the search, the relaxations and the size correction", "known_error": "As it's run here, against 16 measured levels of s and p elements on a site (13 in Si or Ge), this method was 0.10 eV off on average, or 10% of the gap (42% at worst), and mostly too high, where guessing mid-gap is 31% off. That passed our mark. It gave no value for 2 more. The tests of the method as it's run here weren't blind: the calculation, and our rules for which values count, were refined after results on those cases had been seen, though nothing was fitted to them. Localised holes have come out over 1 eV too deep, which for Li in MgO is over 150% of the measured depth."}, "values": {"host_band_gap_eV": 6.53, "stable_charges": null, "transition_levels": [{"charges": "+1/0", "above_valence_band_eV": null, "below_conduction_band_eV": null}, {"charges": "0/-2", "above_valence_band_eV": 1.95, "below_conduction_band_eV": 4.58}]}}}, "agreement": "This defect has no settled list of stable charges in HSE06 or DD-RSH-CAM, so the functionals aren't compared on those, or on whether it has donor or acceptor levels. The one level that can be compared is (0/−2): HSE06 and DD-RSH-CAM put it 23% and 30% of the way up their gaps, and differ by 7% of the gap. Levels that aren't settled in HSE06 and DD-RSH-CAM are left out of this comparison, and may differ more. These results aren't independent: the hybrids start from r²SCAN's structures and spins, or from each other's, and try no other charge, and r²SCAN takes HSE06's band edges.", "formation_energy_from_the_elements_in_mid_gap": {"about": "The guest comes from its element at 0 K, and any atom that it replaces returns to its own, so no compound limits their chemical potentials. The Fermi level is in the middle of HSE06's gap, and each method has its own lowest charge there. The elements have r²SCAN's structures and magnetic orders in each method, but for weak moments and moves worth under 0.05 eV, and any change that r²SCAN found in a larger supercell is added in each. Unless it's noted otherwise, the r²SCAN and rev-vdW-DF2 values are VASP's, shifted by our DFT code's difference from it on single points in r²SCAN. The HSE06 value comes from the same code and supercells as its levels, with no dispersion forces. The rev-vdW-DF2 value comes from single points in VASP on r²SCAN's structures and spins, at each charge within 0.5 eV of the lowest in r²SCAN. HSE06's and rev-vdW-DF2's formation energies haven't been checked against measurements. HSE06's value rests on elemental Hf, and a hybrid is poorly suited to a metal with partly filled d bands. The shift of VASP's values is 0.23 eV downwards.", "r²SCAN": {"program": "VASP, shifted towards our DFT code", "charge": -2, "energy_eV": 3.72}, "HSE06": {"program": "our DFT code", "charge": -2, "energy_eV": 3.89, "by_charge_with_fermi_level_at_valence_band_top_eV": {"0": 6.83, "−2": 9.34}}, "rev-vdW-DF2": {"program": "VASP, shifted towards our DFT code", "charge": -2, "energy_eV": 3.25}, "agreement": {"on_the_sign": "they agree", "spread_eV": 0.64, "spread_as_percent_of_the_mean_size": 18}}, "explaining_quantities": {"about": "These are for the first supercell, and the charges that came out stable, except those whose energy is only an estimate. Each functional relaxes from the last one's structure, and stops once it's predicted to gain under 8 meV more (16 in r²SCAN, after its first step), so distances may be a few hundredths of an Å off its own minimum, or still the last one's. One k-point can split bonds that should be equal, by as much as 6% for a soft centre in a narrow gap, and so a splitting of that size doesn't show a real distortion. A guest's move off its site may be false too. Orbitals are Kohn–Sham ones at the supercell's one k-point, which misses the band edges, and count from that functional's own valence-band top with no correction for the cell's charge, so they aren't transition levels. The nearest atoms needn't all be bonded.", "host_band_edges_on_r²SCAN's_structure_with_the_mean_potentials_aligned": {"r²SCAN": {"valence_band_top_eV": 0.0, "conduction_band_bottom_eV": 4.29}, "HSE06": {"valence_band_top_eV": -0.7, "conduction_band_bottom_eV": 4.68}}, "host_static_permittivity_in_r²SCAN_principal_values": [15.5, 19.6, 21.4], "r²SCAN": {"moments_and_shares": "within VASP's atomic spheres", "nearest_atoms_of_the_replaced_atom_Å": {"O": [2.04, 2.05, 2.13, 2.14, 2.15, 2.23, 2.25]}, "by_charge": {"+1": {"is_settled": false, "nearest_atoms_Å": {"O": [2.22, 2.24, 2.26, 2.28, 2.29, 2.31, 2.32]}, "guest_off_its_site_Å": 0.27, "largest_move_of_a_host_atom_Å": 1.02, "the_cell's_moment_μB": 1, "moment_on_the_guest_μB": 0.0, "highest_filled_orbital": {"eV": -0.06, "percent_on_the_guest": 0}, "lowest_empty_orbital": {"eV": 0.76, "percent_on_the_guest": 0}}, "0": {"nearest_atoms_Å": {"O": [2.21, 2.22, 2.29, 2.32, 2.32, 2.34, 2.38]}, "guest_off_its_site_Å": 0.15, "largest_move_of_a_host_atom_Å": 1.41, "the_cell's_moment_μB": 0, "highest_filled_orbital": {"eV": -0.05, "percent_on_the_guest": 0}, "lowest_empty_orbital": {"eV": 3.78, "percent_on_the_guest": 0}}, "-1": {"nearest_atoms_Å": {"O": [2.21, 2.27, 2.31, 2.32, 2.33, 2.35, 2.41]}, "guest_off_its_site_Å": 0.05, "largest_move_of_a_host_atom_Å": 0.36, "percent_of_the_trapped_carrier_on_the_guest": 3}, "-2": {"nearest_atoms_Å": {"O": [2.2, 2.21, 2.27, 2.33, 2.34, 2.35, 2.41]}, "guest_off_its_site_Å": 0.05, "largest_move_of_a_host_atom_Å": 0.19, "the_cell's_moment_μB": 0, "highest_filled_orbital": {"eV": 0.0, "percent_on_the_guest": 0}, "lowest_empty_orbital": {"eV": 4.54, "percent_on_the_guest": 0}}}}, "HSE06": {"moments_and_shares": "Hirshfeld's and Voronoi's, in our DFT code", "nearest_atoms_of_the_replaced_atom_Å": {"O": [2.05, 2.06, 2.14, 2.14, 2.16, 2.24, 2.25]}, "by_charge": {"+2": {"is_settled": false, "nearest_atoms_Å": {"O": [2.17, 2.21, 2.27, 2.31, 2.34, 2.44, 2.61]}, "guest_off_its_site_Å": 0.14, "largest_move_of_a_host_atom_Å": 1.2, "the_cell's_moment_μB": 0, "highest_filled_orbital": {"eV": -0.1, "percent_on_the_guest": 0}, "lowest_empty_orbital": {"eV": 4.6, "percent_on_the_guest": 2}}, "+1": {"is_settled": false, "nearest_atoms_Å": {"O": [2.21, 2.23, 2.24, 2.27, 2.28, 2.28, 2.32]}, "guest_off_its_site_Å": 0.28, "largest_move_of_a_host_atom_Å": 1.36, "the_cell's_moment_μB": 1, "moment_on_the_guest_μB": 0.01, "highest_filled_orbital": {"eV": -0.05, "percent_on_the_guest": 0}, "lowest_empty_orbital": {"eV": 2.44, "percent_on_the_guest": 0}}, "0": {"is_settled": false, "nearest_atoms_Å": {"O": [2.21, 2.21, 2.29, 2.3, 2.3, 2.33, 2.38]}, "guest_off_its_site_Å": 0.16, "largest_move_of_a_host_atom_Å": 1.4, "the_cell's_moment_μB": 0, "highest_filled_orbital": {"eV": -0.04, "percent_on_the_guest": 1}, "lowest_empty_orbital": {"eV": 5.26, "percent_on_the_guest": 1}}, "-2": {"is_settled": false, "nearest_atoms_Å": {"O": [2.2, 2.2, 2.27, 2.32, 2.34, 2.35, 2.41]}, "guest_off_its_site_Å": 0.05, "largest_move_of_a_host_atom_Å": 0.18, "the_cell's_moment_μB": 0, "highest_filled_orbital": {"eV": 0.02, "percent_on_the_guest": 0}, "lowest_empty_orbital": {"eV": 5.71, "percent_on_the_guest": 0}}}}, "DD-RSH-CAM": {"moments_and_shares": "Hirshfeld's and Voronoi's, in our DFT code", "nearest_atoms_of_the_replaced_atom_Å": {"O": [2.05, 2.06, 2.13, 2.14, 2.15, 2.26, 2.26]}, "by_charge": {"+2": {"is_settled": false, "nearest_atoms_Å": {"O": [2.16, 2.19, 2.25, 2.31, 2.36, 2.41, 2.49]}, "guest_off_its_site_Å": 0.24, "largest_move_of_a_host_atom_Å": 1.18, "the_cell's_moment_μB": 0, "highest_filled_orbital": {"eV": -0.12, "percent_on_the_guest": 0}, "lowest_empty_orbital": {"eV": 3.26, "percent_on_the_guest": 0}}, "+1": {"is_settled": false, "nearest_atoms_Å": {"O": [2.22, 2.23, 2.24, 2.28, 2.28, 2.28, 2.31]}, "guest_off_its_site_Å": 0.27, "largest_move_of_a_host_atom_Å": 1.4, "the_cell's_moment_μB": 1, "moment_on_the_guest_μB": 0.0, "highest_filled_orbital": {"eV": -0.05, "percent_on_the_guest": 0}, "lowest_empty_orbital": {"eV": 3.95, "percent_on_the_guest": 0}}, "0": {"is_settled": false, "nearest_atoms_Å": {"O": [2.21, 2.21, 2.29, 2.3, 2.31, 2.34, 2.37]}, "guest_off_its_site_Å": 0.17, "largest_move_of_a_host_atom_Å": 1.41, "the_cell's_moment_μB": 0, "highest_filled_orbital": {"eV": -0.05, "percent_on_the_guest": 0}, "lowest_empty_orbital": {"eV": 6.38, "percent_on_the_guest": 1}}, "-2": {"is_settled": false, "nearest_atoms_Å": {"O": [2.2, 2.21, 2.27, 2.31, 2.34, 2.37, 2.41]}, "guest_off_its_site_Å": 0.06, "largest_move_of_a_host_atom_Å": 0.18, "the_cell's_moment_μB": 0, "highest_filled_orbital": {"eV": 0.01, "percent_on_the_guest": 0}, "lowest_empty_orbital": {"eV": 6.79, "percent_on_the_guest": 0}}}}}, "structure": {"host": {"relaxed_in": "r²SCAN", "relaxed_by": "our DFT code", "cell": {"a": 5.133, "b": 5.204, "c": 5.312, "alpha": 89.89, "beta": 80.57, "gamma": 89.85}, "sites": [["Hf", "2i", 0.2229, 0.4587, 0.2084], ["Zr", "2i", 0.2246, 0.0427, 0.7095], ["O", "2i", 0.0505, 0.7554, 0.9784], ["O", "2i", 0.052, 0.7403, 0.4782], ["O", "2i", 0.4289, 0.167, 0.3435], ["O", "2i", 0.4318, 0.3345, 0.8447]], "starting_structure": "an ordered model of a disordered alloy, made by putting other elements into a structure from the Materials Project or the Crystallography Open Database and relaxing it with the learned potential PET-OMat"}, "defect_in_r²SCAN": {"supercell_vectors_Å": [[-6.006, 5.199, -5.218], [-6.042, -5.209, -5.214], [-3.35, 0.023, 10.493]], "the_16_nearest_atoms_from_the_guest_by_charge_Å": {"+1, not settled": [["O", -0.51, 1.48, 1.58], ["O", -1.03, 1.57, -1.22], ["O", -1.53, -1.28, -1.05], ["O", 1.88, -1.04, 0.77], ["O", 1.06, -0.82, -1.86], ["O", 2.27, 0.19, 0.35], ["O", -0.87, -1.22, 1.77], ["Zr", -2.0, 2.53, 0.48], ["Hf", -2.5, 0.35, -2.13], ["O", -3.23, 0.99, -0.25], ["Zr", -2.0, -2.7, 0.47], ["Zr", -0.2, -2.26, -2.52], ["Hf", -1.52, 0.33, 3.11], ["Hf", 2.74, 0.19, -2.22], ["O", 1.58, 1.79, -2.71], ["Zr", 0.61, -2.31, 2.78]], "0": [["O", 2.0, 0.9, -0.31], ["O", -0.7, 1.45, 1.52], ["O", -1.18, 1.47, -1.3], ["O", 1.05, -1.95, -0.7], ["O", 1.01, -0.98, -1.84], ["O", -1.01, -1.25, 1.7], ["O", -1.67, -1.29, -1.11], ["Zr", -2.2, 2.45, 0.4], ["Hf", 2.67, 0.35, -2.18], ["Hf", -2.66, 0.3, -2.24], ["Zr", -2.15, -2.72, 0.38], ["Hf", -1.71, 0.31, 3.05], ["Zr", -0.44, -2.37, -2.56], ["O", -3.44, 0.99, -0.37], ["O", 1.3, 1.68, -2.92], ["Zr", 0.39, -2.38, 2.74]], "-1": [["O", 1.15, -1.75, 0.7], ["O", -0.71, 1.51, 1.54], ["O", 2.06, 0.99, -0.33], ["O", 0.76, -0.68, -2.08], ["O", -1.19, 1.59, -1.23], ["O", -1.69, -1.23, -1.07], ["O", -1.24, -1.14, 1.73], ["Hf", 2.46, 0.31, -2.3], ["Zr", -2.22, 2.54, 0.45], ["Hf", -2.66, 0.37, -2.14], ["Zr", -0.44, -2.2, -2.6], ["Zr", 0.45, -2.21, 2.59], ["Zr", -2.21, -2.61, 0.43], ["Hf", -1.76, 0.38, 3.05], ["O", -3.42, 0.99, -0.23], ["O", 1.3, 1.91, -2.89]], "-2": [["O", 1.9, 1.06, -0.35], ["O", 1.2, -1.7, 0.74], ["O", -0.71, 1.52, 1.53], ["O", 0.81, -0.74, -2.06], ["O", -1.19, 1.59, -1.25], ["O", -1.68, -1.24, -1.07], ["O", -1.21, -1.15, 1.74], ["Hf", 2.47, 0.37, -2.19], ["Zr", -2.21, 2.54, 0.44], ["Hf", -2.64, 0.36, -2.16], ["Zr", -0.43, -2.19, -2.62], ["Zr", 0.47, -2.2, 2.6], ["Zr", -2.19, -2.62, 0.42], ["Hf", -1.75, 0.38, 3.05], ["O", -3.41, 1.0, -0.24], ["O", 1.31, 1.9, -2.91]]}}}, "notes": {"on all the methods": ["Charges from +2 to −2 were calculated, in a supercell of 72 atoms whose images lie 9.5 Å apart. There, at one mean-value k-point, away from Γ, VASP relaxed 84 defect structures with PBEsol, and then, with r²SCAN, the best at each charge that the defect held. A relaxation stops, often at its first step in the second functional, once it is predicted to gain under 4 meV more in the first or 8 meV in the second (16 after its first step), and that gain is counted. One that runs out of steps may have up to 50 meV left. The size correction (after Kumagai and Oba) uses a static permittivity of 16 to 21 by axis. Of the structures in PBEsol, 28 began from random distortions, at charges of +1, 0 and −2, and 22 of these came to no usable end. Where PBEsol left other forms near the best there, the lowest few were relaxed in r²SCAN too. That stage found no clearly lower state that is counted.", "Only the nearest neighbours are listed, so longer bonds may be left out.", "Every value leaves out spin–orbit coupling, which in r²SCAN hardly changes the host's gap.", "The host was relaxed with its symmetry kept. On a coarser k-mesh that both codes took, VASP's gap with the supercell's PAW files differs from our DFT code's in HSE06 by −0.027 eV (−0.5%), and in DD-RSH-CAM by −0.047 eV (−0.7%). The conduction-band bottom is set by our DFT code's gap, so depths below it from VASP's cells would change by as much against VASP's own.", "DD-RSH-CAM's share of exact exchange comes from the electronic permittivity in r²SCAN, and wasn't made self-consistent. Fitted to the screening in the random-phase approximation on r²SCAN's bands, its inverse range is 1.49 Å⁻¹.", "The search can still miss a lower structure. In 91 settled defects of a random sample, twelve further random starting structures at each charge that they held lowered the least energy at some Fermi level by over 0.1 eV in 11, in r²SCAN's first supercell. The median of those falls was 0.4 eV (17% of the gap), and the largest 1.9 eV. Counting unstable charges too, 27 of 424 states fell by over 0.1 eV. This record's values include no such further random structures.", "To scale any error here, 0.1 eV is 1.9% of this crystal's gap in HSE06. The tests and other runs of ours that the methods' notes cite mostly used earlier builds of the programs."], "on r²SCAN": ["Aligned by the mean electrostatic potential, HSE06's valence-band top lies 0.70 eV below r²SCAN's, and its conduction-band bottom 0.39 eV above r²SCAN's, whose gap is 4.29 eV with the supercell's settings. Unless it is said below, a deep level stays put while those edges move, so its depth changes by that edge's shift.", "With r²SCAN, VASP also relaxed the states that are stable or nearly so in a larger supercell, of 144 atoms whose images lie 12.4 Å apart, and corrected them likewise. That changed their energies by +0.05 eV at +1, +0.08 eV at 0, −0.01 eV at −1 with the hole trapped and 0.00 eV at −2. The results include those changes, while the structures and the relaxation that follows a capture are the first cell's. Any other charge takes the change of the nearest one that was repeated without a trapped carrier. Counting from the valence-band top, the first cell alone gave (+1/0) at 0.46 eV; (0/−2) at 1.13 eV. Not all of that is settled.", "At the level (−1/−2) the hole is localised on a pair of O that were 2.48 Å apart. Its energy is taken from the orbital that it empties, in the distorted cell with that orbital filled, since r²SCAN would spread it out, and moves with the valence-band top from r²SCAN to HSE06.", "At a charge of −2, it has 7 O at 2.20 to 2.41 Å, where Hf had 7 O at 2.04 to 2.25 Å. At a charge of 0, it has 7 O at 2.21 to 2.38 Å, where Hf had 7 O at 2.04 to 2.25 Å, and one O atom has moved 1.4 Å off its site, and two O have formed a bond of 1.50 Å. At a charge of +1, with one unpaired electron and 76% of the atoms' spin on two O, it has 7 O at 2.22 to 2.32 Å, where Hf had 7 O at 2.04 to 2.25 Å, and lies 0.3 Å off the site, and one O atom has moved 1.0 Å off its site, and two O have formed a bond of 1.35 Å. At a charge of −1 the defect has the localised hole. It is shared by two O, which close from 2.48 to 2.17 Å and hold 55% and 28% of its orbital.", "At a charge of −1 the defect can capture an electron from the conduction-band bottom, which frees 4.27 eV. The atoms then move, by 2.9 amu^½ Å in mass-weighted distance, and give 1.41 eV to phonons, so the emission peaks at 2.86 eV. Of that relaxation, 0.30 eV is the correction for the cell's size, mostly for the ions' polarisation beyond it. The motion and its forces are only those within the cell. By the forces that set off that motion, the phonons' mean energy is 62 meV, and so the Huang–Rhys factor is 23. That makes the band 0.70 eV wide at half its height in the cold, and 0.76 eV at 300 K. The two states' parabolas cross 1.4 eV up, which is the classical barrier to capture without light. Any error in HSE06's gap passes into these energies. Stiff modes rule the phonons' mean energy, so the Huang–Rhys factor is a lower bound. The electron is taken from its band's edge, though by this method it first traps itself in this crystal, by 0.17 eV, which would lower the zero-phonon line by as much. In our tests of an earlier version of this method in GaN, emission peaks were 0.15 to 0.9 eV too low, or 4 to 26% of its gap.", "At a charge of +1, but for the move of the valence-band top to HSE06's, holes are bound hardly more deeply than in the perfect crystal, if at all, and may lie on the host. So that charge isn't counted. By this method a hole also traps itself in the perfect crystal, by 0.35 eV, so no more than the rest of its depth binds it to the defect. Whether a charge more positive than 0 is stable isn't known, since that turns on an energy that this method can't give.", "These numbers aren't settled, and are only for information. With the Fermi level at the valence-band top, the formation energy came out at 2.95 eV at a charge of +1. Counted from the valence-band top, the runs put the level (+1/0) at 0.48 eV.", "O₂ is taken as no richer than at 1000 K and 1 bar, and all else is at 0 K. With the Fermi level less than 2.57 eV below the conduction-band bottom its energy is below zero, so it would form until it had pushed the Fermi level back.", "The charge −1 is stable by only 0.01 eV, which is within this method's error, so it may not be stable at all. HSE06 often makes so wide a gap too narrow, by a few tenths of an eV or, in the widest, by over 2 eV, so levels may lie further from one edge or both than is given, and one just inside the true gap may be missed. The edges' error also passes into the formation energies of charged states, and of those with a shallow or localised carrier.", "The chemical potentials rest on energies at 0 K in r²SCAN, by our DFT code, of the elements, the host and any competing phases, each relaxed within its symmetry and searched for lower magnetic states in small cells. Those phases were picked from lists of known and predicted crystals by earlier calculations and learned potentials' estimates, so one may have been missed. Unmeasured cells that seem to be only the host with a little of the guest weren't counted.", "The potentials depend on a compound of which our lists have no measured structure. If it isn't really so stable, the defect would usually cost less.", "Between the charges +1 and 0 this Ca's Bader charge changes by only 0.01 e, so the carriers that make that difference probably lie mostly on the host's atoms.", "Between the charges 0 and −2 this Ca's Bader charge changes by only 0.01 e, so the carriers that make that difference probably lie mostly on the host's atoms.", "This Ca has no valence electron left to give once the defect's charge is −2, so at 0 the further holes are on the host's atoms."], "on HSE06": ["Our DFT code then relaxed the perfect cell and seven of the defect's structures in HSE06, on the same lattice. The perfect cell's atoms moved by up to 0.02 Å, which gained 0.10 eV, and the defect's structures were given the same moves beforehand. The valence-band top and the gap of 5.45 eV are HSE06's by our DFT code for the crystal's own cell, whose atoms were relaxed likewise, but on a k-mesh and with its symmetry kept. That widened the gap by 0.07 eV.", "The study in r²SCAN has these doubts. At a charge of +1, but for the move of the valence-band top to HSE06's, holes are bound hardly more deeply than in the perfect crystal, if at all, and may lie on the host. So that charge isn't counted. By this method a hole also traps itself in the perfect crystal, by 0.35 eV, so no more than the rest of its depth binds it to the defect. Whether a charge more positive than 0 is stable isn't known, since that turns on an energy that this method can't give. The hybrid started only from its structures and what those became in the other hybrid, so a level beside a charge of +1 isn't settled here either.", "At a charge of +2, some of the holes are in a bond between the host's own O atoms. In HSE06 the lowest such bond that we found in the perfect crystal, calculated likewise, has its own level (+2/0) 0.58 eV above the valence-band top. The defect's state in HSE06 lies 0.20 eV higher than it would with such holes in such bonds far away (by that bond's energy in the first supercell), so they are taken as the host's, and that method counts no charge from +2 up. Whether a charge more positive than +1 is stable isn't known.", "At each structure's end our DFT code searched for a lower electronic state, with the net spin free. The atoms were held in that search, so it can miss a state that is lower only once they have moved. For the states that count it found none more than 0.03 eV lower.", "At a charge of +2 the defect was also relaxed from the structure and spin that it has in DD-RSH-CAM, which gave the state that counts, whose gain on relaxing is from there. At a charge of +1 the defect was also relaxed from the structure and spin that it has in DD-RSH-CAM, which gave the state that counts, whose gain on relaxing is from there.", "With r²SCAN, VASP also relaxed the states that are stable or nearly so in a larger supercell, of 144 atoms whose images lie 12.4 Å apart, and corrected them likewise. That changed their energies by +0.05 eV at +1, +0.08 eV at 0, −0.01 eV at −1 and 0.00 eV at −2. HSE06 wasn't run in that cell, and its energies at those charges are given the same changes. Any other charge takes the change of the nearest one that was repeated without a trapped carrier. Where its own hole is spread and not trapped, that state takes the change of the one without it.", "As the Fermi level rises through the gap, the defect's charge seems to go from +2 to +1, then 0, then −2. (+2/+1) isn't settled, and came out 0.39 eV above the valence-band top and 5.06 eV below the conduction-band bottom. (+1/0) isn't settled, and came out 0.65 eV above the valence-band top and 4.80 eV below the conduction-band bottom. (0/−2) lies 1.25 eV above the valence-band top and 4.19 eV below the conduction-band bottom. It takes more than one electron at once (negative U), and there the charge −1 lies 0.39 eV higher.", "Counting from the valence-band top, the study from r²SCAN's energies, in HSE06's gap of 5.38 eV on r²SCAN's structure, has (+1/0) at 0.48 eV; (0/−1) at 1.08 eV; (−1/−2) at 1.11 eV. That study's energy at a charge of −1 isn't plain r²SCAN's, whose self-interaction tends to spread a carrier. The trapped hole's energy is taken from its orbital, as calculated in the same structure without that carrier. Not all of that study's levels are settled.", "At a charge of −2, it has 7 O at 2.20 to 2.41 Å, where Hf had 7 O at 2.05 to 2.25 Å. At a charge of 0, it has 7 O at 2.21 to 2.38 Å, where Hf had 7 O at 2.05 to 2.25 Å, and one O atom has moved 1.4 Å off its site, and two O have formed a bond of 1.47 Å. At a charge of +1, with one unpaired electron and 88% of the atoms' spin on two O, it has 7 O at 2.21 to 2.32 Å, where Hf had 7 O at 2.05 to 2.25 Å, and lies 0.3 Å off the site, and one O atom has moved 1.4 Å off its site, and two O have formed a bond of 1.30 Å. At a charge of +2, it has 7 O at 2.17 to 2.61 Å, where Hf had 7 O at 2.05 to 2.25 Å, and 2 O atoms have moved 0.9 to 1.2 Å off their sites, and two O have formed a bond of 1.42 Å.", "The defect's own relaxation in HSE06 gained 0.06 eV at +2, 0.03 eV at +1, 0.05 eV at 0, 0.03 eV at −1 and 0.01 eV at −2. With self-interaction taken out, the study in r²SCAN traps a hole 1.11 eV from the valence-band top, at a charge of −1. Methods can differ by half an eV or more on such a carrier, even on one structure.", "The following capture's numbers are only for information, and aren't settled, since one of its two states isn't counted as stable. At a charge of 0 the defect can capture an electron from the conduction-band bottom, which frees 3.81 eV. The atoms then move, by 8.4 amu^½ Å in mass-weighted distance, and give 3.74 eV to phonons, so the emission peaks at 0.06 eV. Of that relaxation, 0.28 eV is the correction for the cell's size, mostly for the ions' polarisation beyond it. The motion and its forces are only those within the cell. Any error in HSE06's gap passes into these energies. So this capture's relaxation may include a step from one well to another, which one pair of parabolas doesn't describe, and no phonon energy, Huang–Rhys factor, barrier or width is given. This capture is at the level (0/−1), 1.64 eV above the valence-band top and 3.81 eV below the conduction-band bottom. That isn't among the levels above, since the state at a charge of −1 misses being stable by 0.39 eV where it comes nearest. In that state, with one unpaired electron and 90% of the atoms' spin on two O, it has 7 O at 2.19 to 2.40 Å, where Hf had 7 O at 2.05 to 2.25 Å.", "HSE06 often makes so wide a gap too narrow, by a few tenths of an eV or, in the widest, by over 2 eV, so levels may lie further from one edge or both than is given, and one just inside the true gap may be missed.", "The search can miss holes that are trapped on separate anions, and the hybrid was given a further start for them only where its notes say so, on one choice of atoms. So a state with several holes may lie lower than any here, by some tenths of an eV or more, which would move or add levels on the valence band's side.", "This Ca has no valence electron left to give once the defect's charge is −2, so at 0 and +2 the further holes are on the host's atoms."], "on DD-RSH-CAM": ["Our DFT code then relaxed the perfect cell and seven of the defect's structures in DD-RSH-CAM, on the same lattice. The perfect cell's atoms moved by up to 0.06 Å, which gained 0.20 eV, and the defect's structures were given the same moves beforehand. The valence-band top and the gap of 6.53 eV are DD-RSH-CAM's by our DFT code for the crystal's own cell, whose atoms were relaxed likewise, but on a k-mesh and with its symmetry kept. That widened the gap by 0.14 eV. DD-RSH-CAM's share of exact exchange falls from 100% at short range to 21% at long range, which is the inverse of the crystal's electronic permittivity, and is half way between at 0.3 Å. Where a band edge is made of d levels whose shell isn't full, DD-RSH-CAM's gap can be far too wide: by 1 to 3 eV in the monoxides from MnO to NiO (Liu et al., 2020, J. Phys.: Condens. Matter 32, 015502). In our tests it is 0.7 eV too wide in TiO₂, whose shell is empty, and in LiCoO₂, whose cobalt has no moment, it is 6.5 eV where HSE06 gives 4.2.", "The study in r²SCAN has these doubts. At a charge of +1, but for the move of the valence-band top to HSE06's, holes are bound hardly more deeply than in the perfect crystal, if at all, and may lie on the host. So that charge isn't counted. By this method a hole also traps itself in the perfect crystal, by 0.35 eV, so no more than the rest of its depth binds it to the defect. Whether a charge more positive than 0 is stable isn't known, since that turns on an energy that this method can't give. The hybrid started only from its structures and what those became in the other hybrid, so a level beside a charge of +1 isn't settled here either.", "At a charge of +2 the last holes include some on the host's atoms, up to 4.7 Å from the guest. Their level of 1.20 eV is hardly deeper, if at all, than that of a hole in the perfect crystal, which we estimate at 1.18 eV. So that charge isn't counted. Whether a charge more positive than +1 is stable isn't known.", "At each structure's end our DFT code searched for a lower electronic state, with the net spin free. The atoms were held in that search, so it can miss a state that is lower only once they have moved. For the states that count it found none more than 0.03 eV lower.", "At a charge of +2 the defect was also relaxed from the structure and spin that it has in HSE06, which gave the state that counts, whose gain on relaxing is from there. At a charge of +1 the defect was also relaxed from the structure and spin that it has in HSE06, which gave no clearly lower state that it holds tightly.", "With r²SCAN, VASP also relaxed the states that are stable or nearly so in a larger supercell, of 144 atoms whose images lie 12.4 Å apart, and corrected them likewise. That changed their energies by +0.05 eV at +1, +0.08 eV at 0, −0.01 eV at −1 and 0.00 eV at −2. DD-RSH-CAM wasn't run in that cell, and its energies at those charges are given the same changes. Any other charge takes the change of the nearest one that was repeated without a trapped carrier. Where its own hole is spread and not trapped, that state takes the change of the one without it.", "As the Fermi level rises through the gap, the defect's charge seems to go from +2 to +1, then 0, then −2. (+2/+1) isn't settled, and came out 1.20 eV above the valence-band top and 5.33 eV below the conduction-band bottom. (+1/0) isn't settled, and came out 1.41 eV above the valence-band top and 5.11 eV below the conduction-band bottom. (0/−2) lies 1.95 eV above the valence-band top and 4.58 eV below the conduction-band bottom. It takes more than one electron at once (negative U), and there the charge −1 lies 0.29 eV higher.", "Counting from the valence-band top, the study from r²SCAN's energies, in HSE06's gap of 5.4 eV, has (+1/0) at 0.48 eV; (0/−1) at 1.08 eV; (−1/−2) at 1.11 eV. That puts (+1/0) 4.90 eV, (0/−1) 4.30 eV and (−1/−2) 4.27 eV below HSE06's conduction-band bottom. That study's energy at a charge of −1 isn't plain r²SCAN's, whose self-interaction tends to spread a carrier. The trapped hole's energy is taken from its orbital, as calculated in the same structure without that carrier. Not all of that study's levels are settled.", "At a charge of −2, it has 7 O at 2.20 to 2.41 Å, where Hf had 7 O at 2.05 to 2.26 Å. At a charge of 0, it has 7 O at 2.21 to 2.37 Å, where Hf had 7 O at 2.05 to 2.26 Å, and one O atom has moved 1.4 Å off its site, and two O have formed a bond of 1.45 Å. At a charge of +1, with one unpaired electron and 91% of the atoms' spin on two O, it has 7 O at 2.22 to 2.31 Å, where Hf had 7 O at 2.05 to 2.26 Å, and lies 0.3 Å off the site, and one O atom has moved 1.4 Å off its site, and two O have formed a bond of 1.29 Å. At a charge of +2, it has 7 O at 2.16 to 2.49 Å, where Hf had 7 O at 2.05 to 2.26 Å, and one O atom has moved 1.2 Å off its site, and two O have formed a bond of 1.29 Å.", "The defect's own relaxation in DD-RSH-CAM gained 0.08 eV at +2, 0.35 eV at +1, 0.05 eV at 0, 0.04 eV at −1 and 0.01 eV at −2. With self-interaction taken out, the study in r²SCAN traps a hole 1.11 eV from the valence-band top, at a charge of −1. Methods can differ by half an eV or more on such a carrier, even on one structure.", "The following capture's numbers are only for information, and aren't settled, since one of its two states isn't counted as stable. At a charge of 0 the defect can capture an electron from the conduction-band bottom, which frees 4.28 eV. The atoms then move, by 8.4 amu^½ Å in mass-weighted distance, and give 3.95 eV to phonons, so the emission peaks at 0.33 eV. Of that relaxation, 0.28 eV is the correction for the cell's size, mostly for the ions' polarisation beyond it. The motion and its forces are only those within the cell. Any error in DD-RSH-CAM's gap passes into these energies. So this capture's relaxation may include a step from one well to another, which one pair of parabolas doesn't describe, and no phonon energy, Huang–Rhys factor, barrier or width is given. This capture is at the level (0/−1), 2.25 eV above the valence-band top and 4.28 eV below the conduction-band bottom. That isn't among the levels above, since the state at a charge of −1 misses being stable by 0.29 eV where it comes nearest. In that state, with one unpaired electron and 92% of the atoms' spin on two O, it has 7 O at 2.19 to 2.39 Å, where Hf had 7 O at 2.05 to 2.26 Å.", "The search can miss holes that are trapped on separate anions, and the hybrid was given a further start for them only where its notes say so, on one choice of atoms. So a state with several holes may lie lower than any here, by some tenths of an eV or more, which would move or add levels on the valence band's side.", "This Ca has no valence electron left to give once the defect's charge is −2, so at 0 and +2 the further holes are on the host's atoms."]}, "run_times": ["HSE06 single point, with a search for lower states, in our DFT code, 2 runs (72 atoms): 518 to 664 s each on 8 vCPUs (AMD EPYC).", "HSE06 relaxation, with a search for lower states, in our DFT code, 8 runs (72 atoms): 307 to 1,797 s each on 8 vCPUs (AMD EPYC, Intel Xeon).", "HSE06 band edges of the host in our DFT code (12 atoms): 26 s on 16 vCPUs (AMD EPYC).", "HSE06 relaxation of the host's own cell in our DFT code (12 atoms): 180 s on 8 vCPUs (Intel Xeon).", "HSE06 band edges of the host in our DFT code (12 atoms): 40 s on 8 vCPUs (AMD EPYC).", "DD-RSH-CAM single point, with a search for lower states, in our DFT code, 2 runs (72 atoms): 738 to 980 s each on 8 vCPUs (AMD EPYC, Intel Xeon).", "DD-RSH-CAM relaxation, with a search for lower states, in our DFT code, 9 runs (72 atoms): 609 to 8,368 s each on 8 vCPUs (AMD EPYC, Intel Xeon).", "DD-RSH-CAM band edges of the host in our DFT code (12 atoms): 32 s on 16 vCPUs (AMD EPYC).", "DD-RSH-CAM relaxation of the host's own cell in our DFT code (12 atoms): 278 s on 8 vCPUs (Intel Xeon).", "DD-RSH-CAM band edges of the host in our DFT code (12 atoms): 132 s on 8 vCPUs (AMD EPYC).", "HSE06 single point of a reference in our DFT code, 2 runs (1 to 2 atoms): 13 to 61 s each on 8 vCPUs (AMD EPYC).", "r²SCAN single point, with a search for lower states, in our DFT code, 5 runs (72 atoms): 38 to 161 s each on 8 vCPUs (AMD EPYC, Intel Xeon).", "r²SCAN single point of a reference in our DFT code, 2 runs (1 to 2 atoms): 3 to 7 s each on 8 vCPUs (AMD EPYC)."]}